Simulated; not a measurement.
{"material": "amorphous Hf₅₄Si₂₀Ta₁₄Nb₁₂ oxide", "family": "optical oxide films and glasses", "design": {"base": "Hf", "second": "Nb", "second_percent": 12, "third": "Si", "third_percent": 20, "fourth": "Ta", "fourth_percent": 14}, "nominal_atomic_percent": {"Hf": 17.25, "Nb": 3.83, "O": 68.05, "Si": 6.39, "Ta": 4.47}, "method": "One cell of this glass, which learned potentials quenched from the melt and DFT then relaxed. One cell's values scatter about the glass's. Springs kept the hot anions from pairing. So fast a quench leaves more disorder than a real glass has, and the composition may really crystallise or unmix. VASP then calculated the cells in r²SCAN+rVV10 at one k-point, without spin. A cell counts as relaxed if no force is over 0.15 eV/Å. A learned potential proposes how the ions follow a strain or a field, and directions in which it slides are pinned. That can leave one cell's modulus a fifth too high. The moduli are Voigt's averages, an upper bound. Neighbours are counted within 1.32 times the cation's usual distance to its three nearest anions, and their means are over the cations. The mean bond length averages each kind of bond's median. The formation energy is from the elements' crystals and molecules, whose runs had their own cutoff and k-meshes, with no correction. The electrons' responses are plain r²SCAN's. The spectrum is of independent electrons on a finer mesh, with the empty bands raised by HSE06's shift. Tauc's line is fitted where α is 30,000 to 200,000 per cm, and no gap is given where it ends well below the cells' lowest transitions. The index is at 633 nm, from ε∞ in a finite field, with that spectrum's dispersion.", "check_against_measurements": {"summary": "Against measurements on dense films and bulk glasses of oxides and oxynitrides, this method's mean error, and its root-mean-square error in a change, were: density 1% low and 5% (45 cases); Young's modulus 18% low and 21% (29 cases); index 1% high and 3% (34 cases); dielectric constant κ 3% low and 37% (76 cases); Tauc gap 13% low and 23% (31 cases, and 1 with no value). Over amorphous materials of all sorts, they were 1% high and 2% for 50 bond lengths, and 1% high and 13% for 53 coordination numbers. No formation energy or thermal conductivity was compared.", "properties": {"density": {"bar": "met", "least_change_taken_as_resolved": "12%"}, "Young's modulus": {"bar": "missed, with an error in a change of 21% (23% among films), against a bar of 11% and 64% for predicting no change", "least_change_taken_as_resolved": "26%"}, "refractive index": {"bar": "missed, with an error in a change of 4.1% among films, against a bar of 3.5% and 19% for predicting no change", "least_change_taken_as_resolved": "7%"}, "dielectric constant κ": {"bar": "missed, with an error in a change of 37% (45% among films), against a bar of 15% and 90% for predicting no change", "least_change_taken_as_resolved": "57%"}, "Tauc gap": {"bar": "missed, with an error in a change of 23%, against a bar of 9% and 39% for predicting no change", "least_change_taken_as_resolved": "26%"}, "mean bond length": {"bar": "missed, with an error in a change of 2.7% among films, against a bar of 2% and 22% for predicting no change", "least_change_taken_as_resolved": "4%"}, "mean coordination number": {"bar": "missed, with an error in a change of 13% (15% among films), against a bar of 10% and 69% for predicting no change", "least_change_taken_as_resolved": "17%"}}}, "atoms_in_the_cell": {"Hf": 17, "Nb": 4, "O": 66, "Si": 6, "Ta": 4}, "density_g_per_cm3": 7.495, "youngs_modulus_gpa": 121.014, "mean_coordination": 5.774, "mean_bond_length_angstrom": 2.004, "formation_energy_ev_per_atom": -3.34, "static_dielectric_constant": 17.324, "refractive_index": 2.051, "tauc_gap_ev": 4.615, "bulk_modulus_gpa": 103.132, "shear_modulus_gpa": 46.386, "electronic_dielectric_constant": 4.073, "hse06_gap_between_levels_at_gamma_ev": 4.662, "failures": [], "structure_from_the_learned_potential": {"cubic_cell_side_angstrom": 10.743, "positions_angstrom": {"Hf": [[0.941, 2.827, 8.145], [6.706, 3.674, 8.425], [4.596, 4.873, 0.503], [0.657, 5.991, 9.882], [9.115, 2.558, 5.227], [4.978, 0.586, 6.795], [1.12, 9.747, 6.961], [5.741, 0.294, 10.043], [9.886, 5.479, 3.22], [8.647, 0.627, 8.479], [5.607, 7.367, 8.485], [2.075, 1.418, 5.26], [7.291, 5.27, 5.812], [0.485, 7.931, 4.553], [8.218, 9.938, 1.426], [0.346, 0.246, 2.951], [7.372, 6.349, 0.801]], "Nb": [[9.19, 7.972, 7.745], [3.374, 1.617, 2.008], [3.984, 8.36, 5.966], [6.877, 2.427, 2.068]], "O": [[7.769, 4.739, 9.995], [6.266, 0.105, 5.275], [0.579, 6.874, 0.935], [4.788, 8.238, 4.258], [2.299, 3.168, 6.543], [10.315, 3.567, 6.574], [2.505, 8.946, 8.124], [8.488, 2.729, 0.93], [2.816, 3.082, 3.913], [0.745, 4.428, 2.616], [6.183, 4.177, 1.5], [2.415, 0.561, 3.369], [10.04, 7.18, 9.222], [6.666, 0.692, 8.09], [9.126, 5.991, 6.917], [10.445, 4.114, 10.091], [1.709, 6.841, 3.228], [8.723, 4.488, 4.51], [0.957, 1.08, 7.048], [5.638, 6.422, 10.311], [2.455, 6.949, 9.744], [8.101, 8.146, 0.735], [5.083, 2.013, 2.686], [2.203, 8.155, 5.647], [7.64, 3.35, 6.676], [0.573, 10.072, 4.958], [0.74, 8.996, 2.646], [4.167, 0.877, 8.716], [10.643, 1.371, 9.494], [7.756, 2.216, 3.653], [6.141, 6.852, 2.286], [3.365, 5.89, 1.644], [4.376, 4.268, 9.386], [4.171, 1.798, 5.329], [6.465, 5.551, 7.7], [5.64, 2.365, 9.944], [0.112, 1.86, 4.303], [6.712, 0.605, 1.301], [7.452, 8.008, 8.446], [8.753, 0.787, 6.174], [4.331, 6.856, 6.987], [3.1, 10.491, 6.138], [1.489, 10.11, 10.175], [1.286, 1.296, 1.257], [8.471, 2.611, 9.064], [8.837, 5.344, 1.6], [10.083, 10.643, 0.964], [4.891, 2.896, 7.456], [0.829, 5.145, 7.924], [5.669, 4.288, 5.154], [0.369, 5.76, 5.188], [3.233, 3.469, 1.423], [7.833, 10.506, 10.084], [9.073, 10.596, 3.314], [2.518, 2.674, 9.256], [5.199, 9.236, 7.188], [10.729, 8.029, 6.564], [6.877, 6.884, 4.812], [7.122, 9.102, 3.301], [3.27, 5.319, 4.684], [2.768, 8.484, 1.158], [4.06, 0.572, 0.678], [4.8, 9.042, 9.812], [8.277, 8.828, 6.045], [9.917, 9.78, 8.11], [9.583, 7.349, 3.64]], "Si": [[8.911, 3.597, 10.365], [0.538, 0.539, 0.004], [4.15, 2.611, 8.993], [10.574, 5.217, 6.605], [6.228, 7.74, 3.615], [1.527, 7.774, 1.879]], "Ta": [[2.891, 8.782, 9.982], [2.502, 4.854, 2.982], [7.919, 10.184, 4.908], [3.95, 3.722, 5.539]]}}, "structure_relaxed_by_dft": {"cubic_cell_side_angstrom": 10.586, "positions_angstrom": {"Hf": [[0.748, 2.767, 8.103], [6.691, 3.544, 8.277], [4.446, 4.747, 0.477], [1.166, 5.749, 9.664], [8.959, 2.528, 5.14], [4.919, 0.452, 6.684], [1.121, 9.579, 6.888], [5.612, 0.447, 9.89], [9.811, 5.32, 2.989], [8.575, 0.676, 8.352], [5.513, 7.197, 8.298], [2.041, 1.475, 5.28], [7.202, 5.251, 5.668], [0.197, 7.812, 4.532], [8.044, 9.744, 1.316], [0.343, 0.23, 2.93], [7.277, 6.168, 0.736]], "Nb": [[9.204, 7.745, 7.816], [3.317, 1.547, 2.026], [3.844, 8.105, 5.809], [6.798, 2.396, 2.068]], "O": [[7.666, 4.69, 9.77], [6.233, 10.474, 5.273], [0.779, 6.688, 0.804], [4.604, 8.106, 4.064], [2.196, 3.12, 6.575], [10.137, 3.546, 6.47], [2.605, 8.833, 7.996], [8.406, 2.616, 0.937], [2.83, 3.07, 4.005], [0.782, 4.176, 2.545], [6.157, 4.118, 1.514], [2.398, 0.55, 3.401], [10.128, 6.907, 9.149], [6.535, 1.128, 8.014], [8.982, 5.886, 6.828], [10.475, 4.002, 9.874], [1.511, 6.643, 3.172], [8.55, 4.419, 4.267], [0.818, 1.046, 6.962], [5.569, 6.226, 10.126], [2.811, 6.965, 9.607], [7.985, 7.961, 0.578], [5.007, 1.897, 2.7], [2.095, 8.08, 5.366], [7.521, 3.298, 6.481], [0.399, 9.904, 4.926], [0.726, 8.838, 2.635], [4.135, 1.053, 8.51], [10.382, 1.273, 9.383], [7.593, 2.06, 3.684], [6.179, 6.649, 2.311], [3.478, 5.821, 1.791], [3.262, 4.419, 9.502], [4.202, 1.872, 5.49], [6.388, 5.446, 7.554], [5.207, 2.805, 9.909], [0.131, 1.849, 4.264], [6.571, 0.649, 1.202], [7.371, 7.849, 8.19], [8.622, 0.752, 6.132], [4.197, 6.603, 6.836], [3.018, 10.345, 6.032], [1.46, 9.945, 9.969], [1.252, 1.253, 1.262], [8.469, 2.652, 8.953], [8.937, 5.029, 1.182], [9.927, 10.382, 0.931], [4.602, 3.436, 7.559], [0.932, 5.13, 7.713], [5.557, 4.314, 5.006], [0.239, 5.675, 5.006], [3.176, 3.39, 1.525], [7.636, 10.338, 9.84], [8.919, 10.466, 3.175], [2.247, 2.316, 9.234], [5.095, 8.971, 7.053], [0.183, 7.739, 6.65], [6.702, 6.963, 4.88], [6.986, 9.004, 3.154], [3.082, 5.341, 4.78], [2.798, 8.414, 1.197], [3.923, 0.51, 0.603], [4.936, 9.066, 9.675], [8.635, 8.554, 5.669], [9.794, 9.599, 8.03], [9.341, 7.17, 3.284]], "Si": [[8.904, 3.74, 10.395], [0.515, 0.488, 0.011], [3.781, 2.79, 8.907], [10.44, 5.171, 6.486], [6.105, 7.66, 3.55], [1.541, 7.646, 1.859]], "Ta": [[3.016, 8.817, 9.889], [2.469, 4.785, 3.034], [7.942, 9.99, 4.8], [3.89, 3.817, 5.657]]}}, "run_times": ["melt and quench on the learned potential PET-MAD-S 1.6 (with VASP's single points, to correct its pressure), 6 runs (97 to 100 atoms): 7,633 to 7,757 s each on 4 vCPUs (AMD EPYC).", "r²SCAN+rVV10 relaxation in VASP, 6 runs (97 to 100 atoms): 473 to 1,576 s each on 16 vCPUs (AMD EPYC).", "r²SCAN response to a field in VASP, 4 runs (97 to 100 atoms): 1,648 to 2,662 s each on 16 vCPUs (AMD EPYC).", "r²SCAN+rVV10 force constants in VASP, 4 runs (97 to 100 atoms): 588 to 924 s each on 16 vCPUs (AMD EPYC, Intel Xeon).", "r²SCAN+rVV10 elastic constants in VASP, 6 runs (97 to 100 atoms): 1,213 to 1,475 s each on 16 vCPUs (AMD EPYC, Intel Xeon).", "HSE06 levels in VASP, 4 runs (97 to 100 atoms): 239 to 254 s each on 16 vCPUs (AMD EPYC).", "r²SCAN optical spectrum in VASP, 4 runs (97 to 100 atoms): 799 to 894 s each on 16 vCPUs (AMD EPYC)."]}